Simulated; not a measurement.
{"formula": "Ba3LaZnWReO12", "space_group": "R3m", "property": "effective masses", "method": {"name": "r²SCAN without spin–orbit coupling or phonons, as the bare bands' conductivity masses, averaged over each edge's carriers at 300 K", "program": "The DFT code and BoltzTraP2 26.3.1", "known_error": "We have no test on bands as narrow as its holes', whose masses depend strongly on the functional, and whose real carriers often hop as small polarons, while in our tests the electrons' masses of 12 semiconductors were 8% off HSE06's."}, "notes": ["A carrier's mass is the harmonic mean over directions.", "The distance to the next band is the least at one k-point, among the states within 0.1 eV of the edge.", "Spin–orbit coupling on its heavy atoms can change the masses markedly.", "Values are capped at 50 mₑ. A heavier mass is only rough, and the interpolation's noise can make it far too light.", "Coordinates of k are in the reciprocal axes of the conventional cell.", "The remaining notes are on the crystal's structure and ground state.", "The gap in r²SCAN is typically 20 to 30% too narrow, by our tests."], "caution": "Some of these results are doubtful; see the notes after them.", "structure": {"cell": {"a": 5.68, "c": 27.595}, "sites": [["Ba", "3a", 0, 0, 0], ["Ba", "3a", 0, 0, 0.1618], ["Ba", "3a", 0, 0, 0.577], ["La", "3a", 0, 0, 0.7503], ["Zn", "3a", 0, 0, 0.8709], ["W", "3a", 0, 0, 0.4453], ["Re", "3a", 0, 0, 0.29], ["O", "9b", 0.1577, 0.8423, 0.3243], ["O", "9b", 0.1659, 0.8341, 0.4877], ["O", "9b", 0.1713, 0.8287, 0.078], ["O", "9b", 0.1766, 0.8234, 0.9131]], "relaxed_in": "r²SCAN", "starting_structure": "a calculated one from the Materials Project"}, "values": {"electron_mass_mₑ": 2.4, "electron_masses_by_direction_mₑ": {"in the ab plane": 1.6, "along c": "over 50"}, "electron_density_of_states_mass_mₑ": 7.2, "effective_density_of_conduction_states_at_300_K_per_cm3": 4.8e+20, "conduction_bottom_at": "zone-boundary point k = (0, 0.5, 1)", "distance_to_the_next_conduction_band_eV": 0.25, "hole_mass_mₑ": 4.8, "hole_masses_by_direction_mₑ": {"in the ab plane": 3.3, "along c": 39}, "hole_density_of_states_mass_mₑ": 14, "effective_density_of_valence_states_at_300_K_per_cm3": 1.3e+21, "valence_top_at": "near k = (0, 0.14, 1.25)", "distance_to_the_next_valence_band_eV": 0.0}, "ground_state": {"method": "r²SCAN", "program": "dft", "energy_above_hull_meV_per_atom": 61, "magnetic_order": "none"}, "notes_on_the_results": {"notes": ["Electrons, whose edge lies at the zone-boundary point k = (0, 0.5, 1): 1.60 mₑ in the ab plane and 110 along c, with a harmonic mean of 2.39. Their density-of-states mass, with all bands and valleys, is 7.16 mₑ. At the edge's own wavevector, the next band lies 0.42 eV higher. Among the states within 0.1 eV of the edge, that vertical distance falls to about 0.25 eV.", "With spin–orbit coupling the valence top is at Γ, so the holes' masses may differ from these."]}, "run_times": {"this_property": ["r²SCAN single point with band energies, 2 runs (19 atoms, 32 k-points): 12 s (bands at 1 k-point) and 42 s (bands at 32 k-points) on 4 vCPUs (Intel Xeon).", "r²SCAN single point with band energies, 4 runs (19 atoms, 32 k-points): from 38 s (bands at 204 k-points) to 95 s (bands at 320 k-points) on 16 vCPUs (Intel Xeon), summing to 4.0 min.", "BoltzTraP2, band interpolation and Boltzmann transport (19 atoms, 12 bands, 452 irreducible k-points): 7 s on 4 vCPUs (Intel Xeon).", "Together these used 69 vCPU-minutes."]}}